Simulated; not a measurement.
{"property": "binding energies and charge levels of a defect pair", "host": "bulk 2H-MoS₂", "formula": "MoS2", "space_group": "P6_3/mmc", "defect": "Re on a site of Mo next to a vacancy of S", "symbol": "Re_Mo–v_S", "method": "The defects' values and the gaps are calculated by DFT, and not measured. The main ones are the hybrid HSE06's, with r²SCAN's beside them where those were obtained. The program is the DFT code (and for some runs version 0.2.0), a plane-wave PAW code, at 420 eV, with one mean-value k-point in each supercell. In every functional the cell is held at the measured lattice, and the host's sites and the distances between them are r²SCAN's. At each charge r²SCAN relaxed many starts in the small cell (sites, bonds made or broken, spins and random moves), and the best of those in the main cell. HSE06 then relaxed the best few at the charges that might be stable, with further starts where a carrier might settle on one atom. Charged cells have Kumagai and Oba's correction (Phys. Rev. B 89, 195205), by our own code, with the static permittivity. Band edges are the perfect crystal's in the same functional, a hybrid's from a coarse mesh plus r²SCAN's change to a fine one, and they aren't shifted to the measured gap. As a check of the size, r²SCAN's lowest structures were relaxed again in the large cell. There is no spin–orbit coupling, dispersion term or vibrational energy. Each run's spin is collinear and fixed. Open shells with no net spin were tried only on dangling bonds in a covalent crystal, or where some moments had turned over by themselves. Holes on separate anions were mostly tried only with parallel spins, so their net spin is undecided.", "known_error": "Against 60 measured levels of pairs, most of them in Si and none a deep one in an oxide, this method's HSE06 missed by 0.09 eV on average and by at most 0.42, so close levels or spins may be in the wrong order, and 14 of the 60 came out metastable or at or beyond a band's edge. Against 18 measured binding energies HSE06 missed by 0.21 eV on average and by at most 0.74, nearly always binding too strongly. Other functionals' values weren't checked against measurements. Levels in wide-gap oxides and nitrides are probably less sure, since they move with the share of exact exchange. The large cell moved about 95% of r²SCAN's levels and bindings by 0.09 eV or less, though it tends to move a layered host's further. Searching 61 defects again, with three times the random moves, found a lower state in HSE06 for 5 of them, by 0.2 to 0.5 eV, and at 7 of 183 stable charges.", "definitions": "The two parts are nearest neighbours of their kinds of site, and an interstitial lies beside its partner or on an atom beside it. A binding energy is the separate parts' energy less the pair's, so it's positive where they attract. At a fixed charge the parts share it in the cheapest way that their counted states allow, which may leave a hole (h⁺) or an electron (e⁻) to the crystal. At a given Fermi level each has its own stable charge, and electrons come and go at that level. A neutral defect is the lowest of its neutral state and its charged ones with their carriers given to the crystal, at the band's edge or self-trapped. Each charge has the lowest sites, shape and spin that were found for it, so a level may join states on unlike sites. Levels are thermodynamic. Stable charges, structures and unlabelled values are HSE06's. A level at or just beyond an edge is of a localised state, and may lie inside the real gap, above all where HSE06's is too narrow. Another functional's values are for the same charges, from its own valence band, and may lie outside its own gap. They're left out where no such state was obtained in it, or its lowest isn't counted. A state isn't counted if a carrier has over 30% of its weight spread on the far half of the atoms, so shallow, hydrogen-like levels are missing, and such a donor or acceptor shows as charged across the gap. Nor is one in which the host breaks down at an extreme charge, by joining its anions with more holes than the parts bring or by further atoms leaving their sites, though most that have a milder charge's shape do count, as do most pairs with v_O at +2. Such states weren't searched in full. A state's energy is its cell's less the perfect cell's, with its electrons exchanged at the valence band's top and no reservoir for its atoms. Its nearest atoms are in Å from its middle. An atom's moment is the spin in its share of the cell, which can be a neighbour's dangling bond's. A small v is a vacancy.", "notes_with_values_in_HSE06_unless_they_name_another_method": ["Some of these results are doubtful; see the notes after them."], "band_gap_eV": {"HSE06": 1.44, "r2SCAN": 1.0}, "binding_energies": {"at_fixed_charge": [{"reaction": "Re_Mo(+1) + v_S(0) → Re_Mo–v_S(+1)", "binding_eV": {"HSE06": 0.07, "r2SCAN": 0.09, "r2SCAN_in_the_large_cell": 0.09}}, {"reaction": "Re_Mo(+1) + v_S(-1) → Re_Mo–v_S(0)", "binding_eV": {"HSE06": 0.72, "r2SCAN": 0.73, "r2SCAN_in_the_large_cell": 0.69}}, {"reaction": "Re_Mo(0) + v_S(-1) → Re_Mo–v_S(-1)", "binding_eV": {"HSE06": 0.93, "r2SCAN": 0.88, "r2SCAN_in_the_large_cell": 0.87}}], "by_fermi_level_in_HSE06": [{"fermi_level": "the valence band's top", "reaction": "Re_Mo(+1) + v_S(0) → Re_Mo–v_S(+1)", "binding_eV": {"HSE06": 0.07}}, {"fermi_level": "mid-gap", "reaction": "Re_Mo(+1) + v_S(0) + e⁻ → Re_Mo–v_S(0)", "binding_eV": {"HSE06": 0.66}}, {"fermi_level": "the conduction band's bottom", "reaction": "Re_Mo(0) + v_S(-2) → Re_Mo–v_S(-1) + e⁻", "binding_eV": {"HSE06": 0.91}}], "between_neutral_defects_in_HSE06": {"binding_eV": {"HSE06": 0.95}, "with_their_carriers_in_the_crystal": []}, "further_apart_in_r2SCAN": {"charge": 1, "about": "Some pairings beyond nearest neighbours, on the nearest pair's kinds of site, each relaxed once at its spin, with no search. A negative energy means that it's bound more strongly.", "pairings": [{"sites_apart_Å": 3.98, "energy_above_the_nearest_pair_eV": {"r2SCAN": 0.08}}, {"sites_apart_Å": 4.61, "energy_above_the_nearest_pair_eV": {"r2SCAN": 0.08}}, {"sites_apart_Å": 5.08, "energy_above_the_nearest_pair_eV": {"r2SCAN": 0.07}}]}}, "stable_charges_in_HSE06": [1, 0, -1], "charge_transition_levels": [{"transition": "(+1/0)", "above_valence_band_eV": {"HSE06": 0.12, "r2SCAN": -0.01, "r2SCAN_in_the_large_cell": 0.01}, "below_conduction_band_in_HSE06_eV": 1.31}, {"transition": "(0/-1)", "above_valence_band_eV": {"HSE06": 0.79, "r2SCAN": 0.65, "r2SCAN_in_the_large_cell": 0.63}, "below_conduction_band_in_HSE06_eV": 0.65}], "parts_alone": {"Re_Mo": {"stable_charges_in_HSE06": [1, 0], "charge_transition_levels": [{"transition": "(+1/0)", "above_valence_band_eV": {"HSE06": 1.01, "r2SCAN": 0.81, "r2SCAN_in_the_large_cell": 0.82}, "below_conduction_band_in_HSE06_eV": 0.43}], "levels_at_or_just_beyond_an_edge_in_HSE06": [{"transition": "(0/-1)", "above_valence_band_eV": {"HSE06": 1.45, "r2SCAN": 1.12, "r2SCAN_in_the_large_cell": 1.13}, "below_conduction_band_in_HSE06_eV": -0.01}]}, "v_S": {"stable_charges_in_HSE06": [0, -1, -2], "charge_transition_levels": [{"transition": "(0/-1)", "above_valence_band_eV": {"HSE06": 0.78, "r2SCAN": 0.63, "r2SCAN_in_the_large_cell": 0.61}, "below_conduction_band_in_HSE06_eV": 0.66}, {"transition": "(-1/-2)", "above_valence_band_eV": {"HSE06": 1.41, "r2SCAN": 1.2, "r2SCAN_in_the_large_cell": 1.13}, "below_conduction_band_in_HSE06_eV": 0.02}]}}, "states": [{"method": "HSE06", "charge": 1, "stable_for_fermi_levels_eV": [0.0, 0.12], "net_spin_μB": 0, "structure": "One Re lies on a 6-fold site of Mo, with 5 S at 2.32 to 2.36 Å. A 3-fold site of S is empty, 2.40 Å from the Re.", "energy_eV": {"HSE06": -5004.859}, "of_which_Kumagai_Oba_correction_eV": 0.048, "nearest_atoms": ["Re 0.00 -0.89 -0.81", "S 0.00 0.88 -2.31", "S -1.55 -1.84 -2.30", "S 1.55 -1.84 -2.30", "S -1.53 -1.76 0.77", "S 1.52 -1.76 0.77", "Mo 1.55 1.76 -0.77", "Mo -1.55 1.76 -0.77", "S 1.55 3.56 0.78", "S -1.55 3.57 0.78", "S 3.11 0.88 0.79", "S -3.11 0.88 0.79", "Mo -3.13 -0.92 -0.76", "Mo 3.13 -0.92 -0.76", "Mo 1.57 -3.66 -0.74", "Mo -1.57 -3.66 -0.74"]}, {"method": "HSE06", "charge": 0, "stable_for_fermi_levels_eV": [0.12, 0.79], "net_spin_μB": 1, "structure": "One Re lies on a 6-fold site of Mo, with 5 S at 2.33 to 2.37 Å. A 3-fold site of S is empty, 2.46 Å from the Re. Its largest moments, in μB, are 0.64 on Mo, 0.49 on Re and -0.19 on Mo.", "energy_eV": {"HSE06": -5004.734}, "of_which_Kumagai_Oba_correction_eV": 0, "nearest_atoms": ["Re -0.78 0.48 -0.82", "S -0.81 2.28 -2.30", "S 0.75 -0.47 -2.30", "Mo 2.29 0.41 -0.75", "S -0.76 2.19 0.79", "S -2.38 -0.47 -2.28", "S -2.27 -0.45 0.76", "Mo 0.80 -2.28 -0.79", "S 3.86 -0.48 0.80", "S -0.76 -3.17 0.79", "S 2.31 2.21 0.81", "Mo 0.77 3.16 -0.74", "S 2.34 -3.16 0.80", "Mo -2.38 3.17 -0.72", "Mo -3.96 0.44 -0.72", "Mo -2.37 -2.29 -0.73"], "next_state_found": {"method": "HSE06", "higher_by_eV": {"HSE06": 0.55}, "net_spin_μB": 3, "structure": "One Re lies on a 6-fold site of Mo, with 5 S at 2.33 to 2.35 Å. A 3-fold site of S is empty, 2.51 Å from the Re. Its largest moments, in μB, are 0.92 on Mo, 0.91 on Mo and 0.88 on Re."}}, {"method": "HSE06", "charge": -1, "stable_for_fermi_levels_eV": [0.79, 1.44], "net_spin_μB": 2, "structure": "One Re lies on a 6-fold site of Mo, with 5 S at 2.33 to 2.36 Å. A 3-fold site of S is empty, 2.47 Å from the Re. Its largest moments, in μB, are 0.77 on Mo, 0.77 on Mo and 0.46 on Re.", "energy_eV": {"HSE06": -5003.942}, "of_which_Kumagai_Oba_correction_eV": 0.225, "nearest_atoms": ["Re -0.79 0.46 -0.83", "S 0.78 -0.44 -2.30", "S -0.78 2.30 -2.28", "S -2.38 -0.47 -2.28", "S -0.74 2.19 0.78", "S -2.27 -0.45 0.78", "Mo 0.77 -2.26 -0.79", "Mo 2.36 0.47 -0.79", "S 2.33 -3.13 0.80", "S 3.89 -0.45 0.80", "S -0.77 -3.14 0.80", "S 2.34 2.24 0.81", "Mo -2.36 3.19 -0.72", "Mo -3.94 0.45 -0.72", "Mo -2.37 -2.28 -0.73", "Mo 0.80 3.20 -0.73"], "next_state_found": {"method": "HSE06", "higher_by_eV": {"HSE06": 0.14}, "net_spin_μB": 0, "structure": "One Re lies on a 6-fold site of Mo, with 5 S at 2.33 to 2.36 Å. A 3-fold site of S is empty, 2.55 Å from the Re."}}, {"method": "HSE06", "charge": -2, "stable_for_fermi_levels_eV": null, "net_spin_μB": 1, "structure": "One Re lies on a 6-fold site of Mo, with 5 S at 2.31 to 2.37 Å. A 3-fold site of S is empty, 2.54 Å from the Re. Its largest moments, in μB, are 0.73 on Mo and 0.32 on Mo.", "energy_eV": {"HSE06": -5002.246}, "of_which_Kumagai_Oba_correction_eV": 0.714}], "search": {"charges_tried": [-3, -2, -1, 0, 1, 2, 3], "r2SCAN_relaxations_in_the_small_cell": 239, "r2SCAN_relaxations_in_the_main_cell": 13, "HSE06_relaxations": 6}, "host_crystal": {"lattice": "measured (Physical Review B 65, 0921051, 2002), with the atoms relaxed in r²SCAN", "primitive_cell_Å": ["3.1690 0.0000 0.0000", "-1.5845 2.7444 0.0000", "0.0000 0.0000 12.3240"], "atoms_Å": ["Mo 0.0000 1.8296 3.0810", "Mo 1.5845 0.9148 9.2430", "S 0.0000 1.8296 7.6898", "S 1.5845 0.9148 4.6342", "S 1.5845 0.9148 1.5278", "S 0.0000 1.8296 10.7962"], "static_permittivity_in_r2SCAN_xx_yy_zz": [14.9, 14.9, 6.0], "supercells": {"small": {"atoms": 72, "nearest_image_Å": 11}, "main": {"atoms": 120, "nearest_image_Å": 12.7, "matrix": [[4, 0, 0], [0, -1, -1], [3, 5, 0]], "k_point": [0.23, 0.27, 0.25]}, "large": {"atoms": 240, "nearest_image_Å": 17.6}}}, "notes_on_the_results": {"notes_with_values_in_HSE06_unless_they_name_another_method": ["HSE06's donor level of Re_Mo is probably too deep, since a review's effective-mass estimate (Krasheninnikov and others, Beilstein J. Nanotechnol. 17, 454) is 0.1 to 0.2 eV for the ionisation of such dopants in bulk crystals like MoS₂."]}, "run_times": ["search of many r²SCAN relaxations, four at a time, in the small cell, 12 runs (71 to 72 atoms): 679 to 1,992 s each on 16 vCPUs (AMD EPYC).", "r²SCAN relaxation, in the main cell, 20 runs: 49 to 191 s each on 8 vCPUs (AMD EPYC).", "HSE06 band edges, in the primitive cell (6 atoms): 14 s on 32 vCPUs (AMD EPYC).", "r²SCAN band edges, in the primitive cell, 2 runs (6 atoms): 10 s each on 32 vCPUs (AMD EPYC).", "HSE06 relaxation, in the main cell, 7 runs: 6 to 20 s each on one H100.", "r²SCAN relaxation, in the large cell: 50 s on 32 vCPUs (AMD EPYC).", "r²SCAN relaxation, in the large cell, 3 runs: 6 to 9 s each on one H100."]}